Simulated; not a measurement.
{"material": "amorphous SiO₂/largely crystalline HfO₂ with an oxide layer of 75% La and 25% Ba", "family": "dipole layers between amorphous silica and largely crystalline hafnia", "design": {"dopant": "La", "codopant": "Ba", "share": 25}, "added_cations_1e14_per_cm2": {"Ba": 1.81, "La": 5.44}, "method": "Learned potentials made this structure. NEP89 quenched the two films, and PET-MAD relaxed them, and then, with every mass set to 25 u, melted the middle of the stack at 5000 K, held it at 3200 K for 4.5 ps, cooled it to 1400 K in 9 ps and then to 100 K, and relaxed it. r²SCAN at 500 eV (PAW, Γ point, dipole correction) then relaxed it for up to 12 steps, towards 0.12 eV/Å. Atoms tagged 0 stayed where the potentials put them, and those tagged 2 moved as one body. The undoped stacks' and crystalline oxides' values were calculated beforehand in the DFT code, with the same PAW files. A threshold shift is the vacuum step of a blank, which is the same stack with a layer of HfO₂, less this stack's.", "check_against_measurements": "This method missed its check: for six elements, differences between mean shifts were 0.32 V off, where 0.25 was allowed and predicting no change gives 0.44. That supports a large change's direction, and not its size. The other quantities are unchecked. No measured shift was compared for Ba.", "limits": "There is no silicon channel, gate metal or fixed charge, and the layer was put at the interface by hand. The potentials have no explicit long-range electrostatics. PET-MAD's energies favour large dipoles more than r²SCAN's do, so it probably exaggerates differences between layers. The slab's free faces can set its gap. The melt's height is fixed by an assumed volume for each oxide, which the added thickness mostly repeats.", "note": "This is one small glass. Its step scatters from glass to glass by 0.6 to 1.2 V, depending on the layer, so only the mean of many is a prediction. A state's shares are as the DFT code divides it among the atoms, and another division would give other shares.", "zero_of_the_shifts": "The blank only adds HfO₂ to HfO₂, which should shift nothing, yet its vacuum step lies 0.26 ± 0.05 V from that of the stack with no layer, for an unknown cause. So the zero of these shifts is unsure by about that much, and those from the blank were mostly more negative than the measured ones.", "threshold_shift_of_all_cells_V": {"mean": -0.888, "standard_error": 0.074, "cells": 128, "mean_from_the_stack_with_no_layer": -0.624}, "r2SCAN": {"vacuum_step_hafnia_less_silica_eV": -1.414, "slab_gap_eV": 3.981, "highest_filled_state_shares": {"O": 0.94, "Si": 0.02, "Hf": 0.0, "La": 0.04, "Ba": 0.0}, "lowest_empty_state_shares": {"O": 0.39, "Si": 0.0, "Hf": 0.55, "La": 0.04, "Ba": 0.01}, "threshold_shift_V": -0.194, "largest_force_left_eV_per_angstrom": 0.11, "dopants": {"Ba": {"effective_coordination_number": 5.84, "oxygen_bond_angstrom": 2.754, "share_of_its_oxygens_on_Si": 0.45, "share_of_its_oxygens_on_Hf": 0.55}, "La": {"effective_coordination_number": 4.98, "oxygen_bond_angstrom": 2.409, "share_of_its_oxygens_on_Si": 0.48, "share_of_its_oxygens_on_Hf": 0.48}}, "Si_O_Si_bridges": 42, "oxygens_on_one_Si": 12, "O_O_bonds": 0}, "structure_from_the_learned_potentials": {"cell_angstrom": [10.5, 10.5, 30.0], "elements": "O O O Si O Si O Si O O O Si Si O Si O Si O O Si O O O Si Si O O O Si Si O Si O Si O Si O Si O Si O O Si O Si O O O O Si O O O O O O O O O O Si O Si O Si O O O O O Si O Hf Hf O Hf O O O O O O Hf O Hf Hf O Hf O Hf O O O O O Hf Hf Hf O O Hf O Hf O O O O Hf Hf O O O Hf O O O Hf O O Hf O O O Hf O O O O O O Hf O Hf O O O Hf O O Hf O O Hf O La O O O O O O Ba La O O La O La La O La Ba O", "tags": "1110100110100011111010010000001110010101011001001011010100111100100011102221121221221211112211121112121211212121221211222122212121112122121212211111111111111111111", "positions_angstrom": [[2.251, 5.474, 9.898], [6.191, 9.23, 12.333], [5.083, 10.474, 10.087], [3.048, 6.274, 8.702], [5.313, 5.58, 10.043], [3.704, 4.766, 6.237], [3.866, 1.414, 7.747], [6.266, 9.55, 10.728], [0.742, 7.995, 12.972], [5.513, 8.206, 5.622], [4.623, 4.632, 13.785], [8.765, 9.824, 6.555], [5.03, 0.634, 8.564], [2.208, 0.648, 5.798], [1.994, 8.106, 11.914], [7.761, 10.104, 10.568], [5.584, 6.95, 9.252], [9.322, 0.837, 12.376], [8.689, 1.814, 9.999], [8.962, 6.721, 6.746], [6.78, 5.694, 14.97], [8.94, 5.704, 8.026], [10.147, 10.12, 5.71], [5.349, 6.014, 14.217], [7.987, 1.631, 8.541], [7.657, 6.452, 5.775], [0.04, 3.918, 9.183], [5.44, 9.821, 7.673], [5.764, 9.775, 6.066], [8.961, 4.293, 8.822], [1.556, 8.375, 10.311], [9.09, 0.476, 10.816], [2.419, 0.306, 9.926], [3.611, 1.467, 6.147], [2.461, 5.691, 5.634], [7.026, 7.852, 12.819], [8.666, 0.412, 7.745], [0.208, 1.278, 13.157], [1.766, 6.825, 7.881], [1.235, 9.768, 9.474], [6.324, 6.992, 7.82], [8.132, 4.708, 10.188], [8.165, 4.957, 14.442], [6.371, 1.542, 8.614], [6.106, 6.777, 6.214], [7.984, 3.536, 15.156], [8.414, 3.063, 7.892], [5.112, 5.533, 5.811], [1.598, 3.929, 11.645], [1.471, 6.856, 6.272], [6.307, 8.088, 10.094], [10.31, 10.238, 10.089], [4.819, 0.511, 5.47], [4.574, 7.023, 15.208], [8.879, 8.308, 7.151], [8.124, 7.11, 11.805], [3.632, 4.993, 7.857], [3.628, 3.132, 5.824], [2.792, 6.719, 12.215], [8.195, 4.722, 12.806], [2.735, 0.629, 11.527], [7.692, 8.262, 14.215], [1.202, 9.896, 6.217], [1.726, 8.403, 5.737], [8.617, 5.58, 11.483], [1.096, 9.805, 7.821], [4.09, 7.516, 8.9], [7.354, 10.024, 5.738], [1.3, 1.21, 12.005], [3.85, 1.682, 11.971], [0.874, 4.686, 10.417], [10.402, 6.494, 6.004], [4.156, 9.344, 24.096], [9.413, 9.339, 24.108], [5.303, 0.591, 24.53], [3.24, 8.998, 20.363], [1.605, 3.949, 20.822], [0.377, 2.339, 22.711], [5.956, 1.608, 16.49], [5.628, 5.842, 22.711], [5.299, 4.093, 24.525], [7.283, 2.668, 18.575], [4.152, 5.84, 24.095], [8.159, 2.339, 22.525], [5.495, 0.286, 18.162], [1.494, 0.591, 22.993], [2.506, 1.515, 15.745], [0.503, 1.5, 15.945], [2.037, 9.392, 18.901], [7.826, 5.94, 20.263], [0.38, 9.34, 22.713], [8.154, 5.842, 22.524], [2.063, 0.619, 20.846], [4.606, 2.039, 19.095], [4.499, 4.534, 17.379], [1.489, 7.589, 22.989], [7.917, 2.223, 16.571], [3.066, 2.419, 20.362], [6.854, 4.046, 20.859], [2.863, 0.595, 24.468], [0.736, 0.486, 19.197], [0.056, 7.585, 24.523], [2.688, 5.781, 20.38], [5.298, 7.591, 24.526], [9.278, 4.54, 19.871], [7.279, 0.69, 20.832], [8.117, 0.591, 24.486], [5.566, 3.932, 18.926], [4.153, 2.34, 24.098], [1.836, 2.298, 18.761], [2.902, 5.837, 22.506], [1.453, 5.517, 18.714], [1.49, 4.089, 22.99], [2.908, 9.351, 22.508], [0.391, 0.059, 17.316], [5.634, 9.344, 22.716], [8.148, 2.47, 20.407], [0.939, 7.572, 16.384], [2.859, 4.092, 24.464], [9.411, 2.336, 24.107], [0.374, 5.838, 22.707], [6.618, 5.64, 18.753], [8.114, 7.591, 24.481], [6.744, 4.091, 23.007], [0.056, 4.088, 24.525], [4.111, 4.284, 20.298], [2.906, 2.338, 22.507], [4.785, 9.452, 16.971], [2.86, 7.593, 24.458], [9.976, 2.021, 19.835], [7.937, 9.31, 20.222], [2.299, 4.787, 15.489], [9.408, 5.837, 24.107], [8.672, 7.433, 19.167], [8.113, 4.09, 24.481], [8.163, 9.348, 22.525], [0.338, 3.742, 18.904], [0.06, 0.588, 24.528], [1.628, 7.497, 20.896], [6.748, 0.592, 23.01], [6.902, 7.667, 20.943], [5.633, 2.341, 22.717], [6.743, 7.592, 23.008], [9.465, 5.846, 14.779], [2.97, 6.467, 16.851], [10.261, 5.633, 11.24], [0.537, 0.146, 14.296], [9.865, 9.703, 19.93], [2.849, 9.563, 12.227], [5.791, 6.776, 12.859], [4.807, 9.979, 19.885], [4.227, 9.87, 14.531], [0.982, 5.17, 13.715], [8.926, 0.824, 15.808], [7.233, 9.839, 18.417], [0.335, 7.796, 18.619], [0.214, 2.635, 14.051], [4.008, 3.108, 15.645], [3.983, 4.456, 11.509], [3.756, 7.178, 19.445], [10.021, 8.599, 14.766], [6.669, 7.6, 17.005], [10.063, 2.981, 17.177]]}, "structure_after_r2SCAN": {"cell_angstrom": [10.5, 10.5, 30.0], "elements": "O O O Si O Si O Si O O O Si Si O Si O Si O O Si O O O Si Si O O O Si Si O Si O Si O Si O Si O Si O O Si O Si O O O O Si O O O O O O O O O O Si O Si O Si O O O O O Si O Hf Hf O Hf O O O O O O Hf O Hf Hf O Hf O Hf O O O O O Hf Hf Hf O O Hf O Hf O O O O Hf Hf O O O Hf O O O Hf O O Hf O O O Hf O O O O O O Hf O Hf O O O Hf O O Hf O O Hf O La O O O O O O Ba La O O La O La La O La Ba O", "tags": "1110100110100011111010010000001110010101011001001011010100111100100011102221121221221211112211121112121211212121221211222122212121112122121212211111111111111111111", "positions_angstrom": [[2.258, 5.466, 9.895], [6.305, 9.246, 12.312], [5.091, 10.46, 10.084], [3.048, 6.274, 8.702], [5.295, 5.504, 9.974], [3.704, 4.766, 6.237], [3.866, 1.414, 7.747], [6.279, 9.509, 10.69], [0.514, 8.04, 12.913], [5.513, 8.206, 5.622], [4.661, 4.482, 13.36], [8.765, 9.824, 6.555], [5.03, 0.634, 8.564], [2.208, 0.648, 5.798], [1.827, 8.126, 11.939], [7.758, 10.046, 10.423], [5.568, 6.902, 9.249], [9.268, 0.712, 12.342], [8.671, 1.799, 10.009], [8.962, 6.721, 6.746], [6.734, 5.4, 14.694], [8.94, 5.704, 8.026], [10.147, 10.12, 5.71], [5.346, 5.83, 13.93], [7.987, 1.631, 8.541], [7.657, 6.452, 5.775], [0.04, 3.918, 9.183], [5.44, 9.821, 7.673], [5.764, 9.775, 6.066], [8.961, 4.293, 8.822], [1.494, 8.345, 10.306], [9.062, 0.421, 10.764], [2.412, 0.257, 9.896], [3.611, 1.467, 6.147], [2.461, 5.691, 5.634], [7.057, 7.812, 12.79], [8.666, 0.412, 7.745], [0.165, 1.173, 13.076], [1.766, 6.825, 7.881], [1.213, 9.731, 9.457], [6.324, 6.992, 7.82], [8.129, 4.7, 10.172], [8.173, 4.665, 14.357], [6.371, 1.542, 8.614], [6.106, 6.777, 6.214], [7.868, 3.208, 14.98], [8.414, 3.063, 7.892], [5.112, 5.533, 5.811], [1.577, 3.904, 11.62], [1.471, 6.856, 6.272], [6.278, 8.023, 10.127], [10.293, 10.219, 10.039], [4.819, 0.511, 5.47], [4.576, 6.705, 15.036], [8.879, 8.308, 7.151], [8.15, 7.048, 11.812], [3.632, 4.993, 7.857], [3.628, 3.132, 5.824], [2.62, 6.785, 12.349], [8.357, 4.578, 12.724], [2.655, 0.572, 11.501], [7.648, 8.129, 14.243], [1.202, 9.896, 6.217], [1.726, 8.403, 5.737], [8.664, 5.545, 11.457], [1.096, 9.805, 7.821], [4.09, 7.516, 8.9], [7.354, 10.024, 5.738], [1.229, 1.227, 11.895], [3.797, 1.629, 11.89], [0.875, 4.692, 10.406], [10.402, 6.494, 6.004], [4.217, 8.755, 23.842], [9.474, 8.75, 23.854], [5.364, 0.002, 24.276], [3.252, 8.461, 20.097], [1.664, 3.374, 20.586], [0.438, 1.75, 22.457], [5.998, 1.096, 16.225], [5.69, 5.254, 22.456], [5.36, 3.505, 24.271], [7.311, 2.076, 18.333], [4.213, 5.252, 23.841], [8.22, 1.751, 22.271], [5.567, -0.217, 17.94], [1.555, 0.002, 22.739], [2.639, 1.303, 15.574], [0.675, 1.296, 15.785], [2.041, 8.774, 18.598], [7.859, 5.347, 20.022], [0.441, 8.752, 22.458], [8.215, 5.254, 22.27], [2.1, 0.022, 20.561], [4.644, 1.495, 18.85], [4.584, 4.047, 17.122], [1.55, 7.001, 22.735], [7.927, 1.792, 16.308], [3.102, 1.836, 20.096], [6.889, 3.458, 20.612], [2.924, 0.007, 24.214], [0.78, -0.104, 18.886], [0.117, 6.997, 24.269], [2.762, 5.218, 20.135], [5.36, 7.003, 24.272], [9.336, 3.967, 19.723], [7.328, 0.098, 20.583], [8.178, 0.003, 24.232], [5.594, 3.374, 18.662], [4.214, 1.752, 23.843], [1.858, 1.738, 18.508], [2.963, 5.249, 22.252], [1.521, 4.958, 18.488], [1.551, 3.5, 22.736], [2.969, 8.763, 22.254], [0.479, -0.346, 16.964], [5.695, 8.755, 22.462], [8.188, 1.88, 20.155], [1.034, 7.126, 16.107], [2.92, 3.504, 24.21], [9.472, 1.748, 23.853], [0.435, 5.249, 22.453], [6.711, 5.036, 18.484], [8.175, 7.003, 24.227], [6.805, 3.503, 22.753], [0.117, 3.499, 24.271], [4.153, 3.711, 20.039], [2.967, 1.75, 22.253], [4.804, 8.936, 16.82], [2.921, 7.004, 24.204], [10.01, 1.422, 19.573], [8.004, 8.716, 19.969], [2.467, 4.52, 15.239], [9.469, 5.248, 23.852], [8.693, 6.854, 18.917], [8.174, 3.502, 24.227], [8.224, 8.76, 22.271], [0.381, 3.201, 18.738], [0.121, -0.0, 24.274], [1.679, 6.918, 20.644], [6.809, 0.004, 22.756], [6.948, 7.081, 20.693], [5.694, 1.753, 22.463], [6.804, 7.004, 22.754], [9.386, 5.539, 14.92], [3.101, 6.145, 16.707], [10.287, 5.671, 11.183], [0.641, 0.014, 14.131], [9.918, 9.103, 19.602], [2.738, 9.556, 12.23], [5.763, 6.823, 12.735], [4.799, 9.476, 19.648], [4.328, 9.501, 14.427], [1.022, 5.352, 13.724], [8.97, 0.417, 15.566], [7.283, 9.279, 18.193], [0.358, 7.131, 18.36], [0.148, 2.453, 14.058], [4.149, 2.855, 15.217], [3.948, 4.053, 11.213], [3.84, 6.631, 19.242], [9.962, 8.658, 14.85], [6.766, 7.062, 16.802], [10.056, 2.602, 17.006]]}, "run_times": ["melt and quench of 2 cells with the learned potential PET-MAD, 64 runs (163 atoms): 2,052 to 6,384 s each on 4 vCPUs (AMD EPYC, Intel Xeon).", "r²SCAN relaxation, 128 runs (163 atoms): 150 to 1,364 s each on 16 vCPUs (AMD EPYC, Intel Xeon).", "HSE06 single point, 4 runs (163 atoms): 572 to 714 s each on 16 vCPUs (AMD EPYC)."]}